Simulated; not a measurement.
{"formula": "Na4Sc3AsS8", "space_group": "R-3m", "property": "relaxed structure and formation energy", "method": {"name": "r²SCAN", "program": "dft", "known_error": "On compounds other than oxides and halides in our tests, it missed measured formation enthalpies by 0.06 eV per atom and volumes by 1.6% on average. Its competing phases and elements may have used any of our builds. Put on one zero, their energies agreed within 0.13 meV per atom in nine of ten, but about one magnetic run in fifty ended in another state."}, "notes": ["A learned potential took the relaxation's first steps, and DFT finished it. No distortion of lower symmetry was looked for, except any that an order of spins or orbitals brings, so the crystal may be unstable against one.", "The hull is built from a list of measured and predicted phases of these elements, in the same method. Most of those were relaxed by a learned potential and then loosely by DFT, which in a few left the potential's cell as it was.", "In our tests the cohesive energies of 22 transition metals missed by 0.4 eV per atom on average, and a compound carries its elements' errors in proportion.", "A label such as Na1 counts that element's sites, in the structure's order.", "Our list of phases has no other structure of this formula, so none was compared.", "The gap in r²SCAN is typically 20 to 30% too narrow, by our tests."], "caution": "Some of these results are doubtful; see the notes after them.", "structure": {"cell": {"a": 7.529, "c": 19.661}, "sites": [["Na", "3a", 0, 0, 0], ["Na", "9e", 0.5, 0, 0], ["Sc", "9d", 0.5, 0, 0.5], ["As", "3b", 0, 0, 0.5], ["S", "6c", 0, 0, 0.2393], ["S", "18h", 0.166, 0.834, 0.5719]], "relaxed_in": "r²SCAN", "before_relaxation": {"source": "a calculated one from the Alexandria database", "space_group": "R-3m", "cell": {"a": 7.558, "c": 19.822}, "sites": [["Na", "3a", 0, 0, 0], ["Na", "9e", 0.5, 0, 0], ["Sc", "9d", 0.5, 0, 0.5], ["As", "3b", 0, 0, 0.5], ["S", "6c", 0, 0, 0.2388], ["S", "18h", 0.1661, 0.8339, 0.5714]]}}, "values": {"formation_energy_eV_per_atom": -1.664, "energy_above_hull_meV_per_atom": 29, "cohesive_energy_eV_per_atom": 4.34, "band_gap_eV": 2.09, "density_g_per_cm3": 2.88, "volume_Å3_per_atom": 20.11, "magnetic_order": "none", "dimensions_of_bonding": 3, "is_polar": false, "nearest_neighbours_Å": {"As–S": 2.59, "Sc–S": 2.6, "Na–S": 2.85}, "neighbours": {"Na1": "6 S at 2.87 Å [NaS₆ octahedron, angles 82 to 98°]", "Na2": "6 S (2 at 2.85 and 4 at 2.86 Å) [NaS₆ octahedron, angles 82 to 98°]", "Sc": "6 S at 2.60 Å [ScS₆ octahedron, angles 87 to 93°]", "As": "6 S at 2.59 Å [AsS₆ octahedron]", "S1": "3 Sc at 2.60 Å and 3 Na at 2.85 Å", "S2": "1 As at 2.59 Å, 2 Sc at 2.60 Å and 3 Na (2 at 2.86 and 1 at 2.87 Å)"}, "shortest_distances_of_other_pairs_Å": {"Na–Na": 3.76, "Sc–Sc": 3.76, "Na–Sc": 3.93}, "lowest_mixture_of_other_formulas": [{"formula": "NaScS2", "space_group": "R-3m", "share_of_atoms": 0.75, "formation_energy_eV_per_atom": -2.018, "structure_is_from": "the Materials Project"}, {"formula": "NaAsS2", "space_group": "P2_1/c", "share_of_atoms": 0.25, "formation_energy_eV_per_atom": -0.716, "structure_is_from": "the Materials Project"}], "energy_above_that_mixture_meV_per_atom": 29}, "notes_on_the_results": {"notes": ["Through its 6 S, Na1 shares edges with 6 Na and 6 Sc, and corners with 6 As. Through its 6 S, Na2 shares edges with 6 Na, 4 Sc and 2 As, and corners with 6 Sc. Through its 6 S, Sc shares edges with 6 Na, 4 Sc and 2 As, and corners with 6 Na. Through its 6 S, As shares edges with 6 Na and 6 Sc, and corners with 6 Na.", "The formation energy is relative to bcc Na, hcp Sc (ferromagnetic in r²SCAN, unlike the real metal; the moments lower that metal by about 40 meV per Sc atom), black As (not its usual form) and orthorhombic S₈.", "No moments survive from a start with parallel spins.", "Whether the band gap is direct is left open, since the calculated cell is nearly 4 copies of a smaller one, whose bands it folds together."]}, "run_times": {"relaxation_and_ground_state": ["The learned potential PET-MAD, first guess at the structure, which DFT may not use (16 atoms): 19 s on 4 vCPUs (AMD EPYC).", "r²SCAN single point, 2 runs (16 atoms): 7 s (3×3×3 k-mesh, spin-polarised) and 12 s (5×5×5 k-mesh) on 4 vCPUs.", "r²SCAN relaxation (16 atoms, 3×3×3 k-mesh, 5 steps): 7 s on 4 vCPUs (AMD EPYC).", "r²SCAN single point with band energies, 3 runs (16 atoms, 3×3×3 k-mesh): from 5 s (bands at 15 k-points) to 8 s (bands at 40 k-points) on 4 vCPUs (AMD EPYC), summing to 20 s.", "Together these used 4.3 vCPU-minutes."]}}